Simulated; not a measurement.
{"formula": "Ba2YbRuO6", "space_group": "Fm-3m", "property": "orbital make-up of the electronic states", "method": {"name": "r²SCAN, with Löwdin's projections of the states", "program": "our DFT code", "known_error": "In our tests on 61 crystals, our DFT code and VASP agreed within 0.05 eV on a centre and 1 point on a share nine times in ten, but another choice of orbitals often changes a share by 10 to 60% of itself, and typically moves a centre by 0.1 eV, or by 0.3 for an early metal's d and 0.7 for a metal's p."}, "notes": ["Our DFT code projects the states on free atoms' orbitals, made orthogonal by Löwdin's method, and our own script averages over energy, so counts and shares are approximate.", "A shell's centre is the mean energy of the middle 80% of its filled states, over all its element's atoms, and its marks are the means around their 10% and 90% points. Its count includes its share of the bonds, so a formally empty shell has one too.", "What a shell has below the lowest energy that is counted, as in the 2s bands of N, O and F, is left out, so its count can be short.", "Energies are from the valence-band top, and states are counted down to −12 eV, or −17 for Ba 5p. A shell may have gaps between its marks, so its centre is a mean and needn't be a level. Weight in a distant band can pull a mark far out, and the centre too.", "The shares of the highest filled and the lowest empty state are means over any states that are degenerate with them. Those within 0.3 eV can differ, since a flatter band nearby can outweigh that state.", "The rest of the states lies in shells that aren't named, such as most elements' outer s, or in no orbital, as between the atoms. Most metals' empty p shells aren't projected on, so their neighbours' counts and shares take in part of that weight.", "The empty d shell of Ba is projected on for the shares, and not for the counts.", "The d shells of Ba and Yb are wide enough to take in part of the neighbours' states, so their weight in the filled states can be too high.", "These states are calculated without spin–orbit coupling, which would split Ba 5p and Yb 4f.", "The remaining notes are on the crystal's structure and ground state.", "r²SCAN binds trivalent Yb too weakly, by about 0.6 eV for each Yb atom beyond its usual error, and divalent YbCl₂ by 0.4, in our tests against measurement. It also puts Yb's filled 4f levels too high, which narrows the gap of a compound of divalent Yb or closes it.", "Beside the open 4f shell of trivalent Ce, Eu or Yb, the gap in r²SCAN usually opens at the 4f levels, and was 4 to 8 times too narrow in our tests on five oxides.", "r²SCAN can choose the wrong magnetic order, or give one to a crystal that really has none."], "caution": "The crystal's structure or ground state is in some doubt; see the notes after the results.", "values": {"filled_shells": {"Ba 5p": {"electrons_per_atom": 5.9, "centre_eV": -11.27, "lower_mark_eV": -11.5, "upper_mark_eV": -10.2}, "Yb 5d": {"electrons_per_atom": 1.4, "centre_eV": -3.42, "lower_mark_eV": -9.0, "upper_mark_eV": -1.3}, "Yb 4f": {"electrons_per_atom": 13.0, "centre_eV": -1.65, "lower_mark_eV": -2.8, "upper_mark_eV": -0.6}, "Ru 4d": {"electrons_per_atom": 5.5, "centre_eV": -4.21, "lower_mark_eV": -5.7, "upper_mark_eV": -0.3}, "O 2p": {"electrons_per_atom": 5.0, "centre_eV": -2.63, "lower_mark_eV": -5.2, "upper_mark_eV": -0.9}}, "shares_within_0.3_eV_of_the_valence_band_top_percent": {"O 2p": 49, "Ru 4d": 32, "Yb 4f": 13, "Ba 5d": 3, "Yb 5d": 1, "the rest": 3}, "shares_within_0.3_eV_of_the_conduction_band_bottom_percent": {"Yb 4f": 88, "O 2p": 8, "Ru 4d": 2, "the rest": 1}, "shares_of_the_highest_filled_state_percent": {"O 2p": 57, "Ru 4d": 39, "Ba 5d": 3, "the rest": 2}, "shares_of_the_lowest_empty_state_percent": {"Yb 4f": 86, "O 2p": 8, "Ru 4d": 5, "the rest": 1}}, "structure": {"cell": {"a": 8.292}, "sites": [["Ba", "8c", 0.25, 0.25, 0.25], ["Yb", "4a", 0, 0, 0], ["Ru", "4b", 0.5, 0.5, 0.5], ["O", "24e", 0.264, 0, 0]], "relaxed_in": "r²SCAN", "starting_structure": "a calculated one from the Materials Project"}, "ground_state": {"method": "r²SCAN", "program": "our DFT code", "energy_above_hull_meV_per_atom": 0, "magnetic_order": "antiferromagnetic"}, "notes_on_the_results": {"notes": ["The highest energy at which Ba 5p holds most of the states is −11.01 eV, and the next band begins 4.90 eV above that.", "The remaining notes are on the crystal's structure and ground state.", "A distortion to a lower symmetry shifts atoms by up to 0.02 Å, which is averaged out in the structure that is given.", "The ground state leaves out spin–orbit coupling, which is strong on Ru, and can change or remove the moments, and with them the order and any gap."]}, "run_times": {"this_property": ["Our DFT code, r²SCAN single point with density of states, 2 runs (20 atoms, 100 k-points, 700-point k-mesh for the density of states, spin-polarised): 6.3 to 6.9 min each on 16 vCPUs (AMD EPYC).", "Of these, the runs added for the analysis of the shells (methods run: r²SCAN) used 1.8 vCPU-hours.", "Of these, the runs added for the analysis of the band edges (methods run: r²SCAN) used 1.7 vCPU-hours.", "A calculation may also rest on runs that weren't added for it."]}}